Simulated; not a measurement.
{"formula": "Ni3Co3Te8", "space_group": "R-3m", "property": "electric field gradients and quadrupole couplings", "method": {"name": "r²SCAN", "program": "our DFT code", "known_error": "In our tests on 74 crystals, 83 quadrupole couplings of various elements lay typically 10% from the measured ones, and within 25% four times in five, though small ones can be far off."}, "notes": ["The gradients are for atoms at rest. Vzz is the tensor's principal value of largest size. A coupling is the size of eQVzz/h, for the isotope's tabulated quadrupole moment Q (Stone, IAEA, INDC(NDS)-0833, 2021). A site's number counts its element's sites in the structure's order.", "Spin–orbit coupling is left out, which can move the gradients at and beside Te. In our tests it moved some heavy elements' by next to nothing, and Bi's in Bi₂Se₃ by over half."], "caution": "Some of these results are doubtful; see the notes after them.", "structure": {"cell": {"a": 7.455, "c": 18.432}, "sites": [["Ni", "3a", 0, 0, 0], ["Ni", "6c", 0, 0, 0.3744], ["Co", "9d", 0.5, 0, 0.5], ["Te", "6c", 0, 0, 0.2409], ["Te", "18h", 0.1556, 0.8444, 0.0877]], "relaxed_in": "r²SCAN", "starting_structure": "a calculated one from the Alexandria database"}, "values": {"sites": {"Ni1": {"Vzz_1e21_V_per_m2": -2.14, "asymmetry": 0.0, "isotope": "61Ni", "quadrupole_coupling_size_MHz": 8.39, "highest_NQR_line_MHz": 4.19}, "Ni2": {"Vzz_1e21_V_per_m2": 0.86, "asymmetry": 0.0, "isotope": "61Ni", "quadrupole_coupling_size_MHz": 3.35, "highest_NQR_line_MHz": 1.68}, "Co": {"Vzz_1e21_V_per_m2": -2.65, "asymmetry": 0.14, "Vzz_axis": "at 52° to its shortest bond (to Te)", "isotope": "59Co", "quadrupole_coupling_size_MHz": 26.9, "highest_NQR_line_MHz": 5.75}, "Te1": {"Vzz_1e21_V_per_m2": -2.84, "asymmetry": 0.0}, "Te2": {"Vzz_1e21_V_per_m2": 9.09, "asymmetry": 0.46}}}, "ground_state": {"method": "r²SCAN", "program": "our DFT code", "energy_above_hull_meV_per_atom": 0, "magnetic_order": "none"}, "notes_on_the_results": {"notes": ["Among the atoms of Co, Vzz lies along 3 different directions.", "By Löwdin's projections, Co's d orbitals hold 8.00 electrons, and dxy + dx²−y² − (dxz + dyz)/2 − dz² is −0.09, with z along the axis of Vzz. These counts move charge from anions to cations, so they compare only between sites with like neighbours, and to about 0.03 electron. A positive imbalance makes Vzz more positive, but uneven p orbitals, which aren't counted, often outweigh it.", "The gradient at Ni1 and Ni2 is less sure than the known error says. In our repeats of gradients over 0.3 × 10²¹ V/m² that passed our other checks, our DFT code's and VASP's sizes differed by over a quarter at 17 of 48 sites of Ni and 12 of 44 of Ir, against 4% of all others.", "At Ni1, Ni2, Te1 and Te2, a coarser mesh of k-points may change the gradient by up to a quarter, or by 0.04 × 10²¹ V/m² where it is small."]}, "run_times": {"this_property": ["Our DFT code, r²SCAN single point with electric field gradients, 2 runs (14 atoms): 12 s (7×7×7 k-mesh) and 18 s (9×9×9 k-mesh) on 16 vCPUs (AMD EPYC).", "Our DFT code, r²SCAN single point (14 atoms, 7×7×7 k-mesh): 17 s on 16 vCPUs (AMD EPYC).", "Together these used 13 vCPU-minutes."]}}